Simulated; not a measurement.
{"formula": "Ba6(Te2O6)(TeO3)2Cl4", "space_group": "C2/m", "property": "electric field gradients and quadrupole couplings", "method": {"name": "r²SCAN", "program": "dft", "known_error": "In our tests on 74 crystals, 83 quadrupole couplings of various elements lay typically 10% from the measured ones, and within 25% four times in five, though small ones can be far off."}, "notes": ["The gradients are for atoms at rest. Vzz is the tensor's principal value of largest size. A coupling is the size of eQVzz/h, for the isotope's tabulated quadrupole moment Q (Stone, IAEA, INDC(NDS)-0833, 2021). A site's number counts its element's sites in the structure's order.", "Spin–orbit coupling is left out, which can move the gradients at and beside Te. In our tests it moved some heavy elements' by next to nothing, and Bi's in Bi₂Se₃ by over half.", "The remaining notes are on the crystal's structure and ground state.", "The gap in r²SCAN is typically 20 to 30% too narrow, by our tests."], "structure": {"cell": {"a": 17.141, "b": 5.888, "c": 11.465, "beta": 104.69}, "sites": [["Ba", "4i", 0.01, 0, 0.1917], ["Ba", "4i", 0.2595, 0, 0.1959], ["Ba", "4i", 0.3407, 0, 0.6036], ["Te", "4i", 0.1253, 0, 0.5835], ["Te", "4i", 0.3997, 0, 0.9437], ["Cl", "4i", 0.1842, 0, 0.9002], ["Cl", "4i", 0.4624, 0, 0.2901], ["O", "4g", 0, 0.2936, 0], ["O", "4i", 0.099, 0, 0.4156], ["O", "8j", 0.1313, 0.2739, 0.1787], ["O", "8j", 0.2, 0.2371, 0.6067]], "relaxed_in": "r²SCAN", "starting_structure": "a guess, made by putting other elements into another crystal's structure, and relaxing or resizing it with learned potentials"}, "values": {"sites": {"Ba1": {"Vzz_1e21_V_per_m2": -3.03, "asymmetry": 0.46, "isotope": "137Ba", "quadrupole_coupling_size_MHz": 17.3, "highest_NQR_line_MHz": 8.94}, "Ba2": {"Vzz_1e21_V_per_m2": 8.11, "asymmetry": 0.31, "isotope": "137Ba", "quadrupole_coupling_size_MHz": 46.3, "highest_NQR_line_MHz": 23.5}, "Ba3": {"Vzz_1e21_V_per_m2": -10.4, "asymmetry": 0.45, "isotope": "137Ba", "quadrupole_coupling_size_MHz": 59.4, "highest_NQR_line_MHz": 30.7}, "Te1": {"Vzz_1e21_V_per_m2": -44.6, "asymmetry": 0.05}, "Te2": {"Vzz_1e21_V_per_m2": -46.5, "asymmetry": 0.25}, "Cl1": {"Vzz_1e21_V_per_m2": -0.8, "asymmetry": 0.51, "Vzz_axis": "at 41° to its shortest bond (to Ba)", "isotope": "35Cl", "quadrupole_coupling_size_MHz": 1.58, "highest_NQR_line_MHz": 0.822}, "Cl2": {"Vzz_1e21_V_per_m2": -1.32, "asymmetry": 0.01, "Vzz_axis": "at 86° to its shortest bond (to Ba)", "isotope": "35Cl", "quadrupole_coupling_size_MHz": 2.6, "highest_NQR_line_MHz": 1.3}, "O1": {"Vzz_1e21_V_per_m2": 8.52, "asymmetry": 0.66, "isotope": "17O", "quadrupole_coupling_size_MHz": 5.27, "highest_NQR_line_MHz": 1.48}, "O2": {"Vzz_1e21_V_per_m2": 10.2, "asymmetry": 0.28, "isotope": "17O", "quadrupole_coupling_size_MHz": 6.29, "highest_NQR_line_MHz": 1.86}, "O3": {"Vzz_1e21_V_per_m2": 10.5, "asymmetry": 0.34, "isotope": "17O", "quadrupole_coupling_size_MHz": 6.51, "highest_NQR_line_MHz": 1.91}, "O4": {"Vzz_1e21_V_per_m2": 10.6, "asymmetry": 0.11, "isotope": "17O", "quadrupole_coupling_size_MHz": 6.55, "highest_NQR_line_MHz": 1.96}}}, "ground_state": {"method": "r²SCAN", "program": "dft", "energy_above_hull_meV_per_atom": 0, "magnetic_order": "none"}, "notes_on_the_results": {"notes": ["By Löwdin's projections, Cl1's p orbital along the axis of Vzz holds 1.86 electrons, and the two across it 1.85 each on average; Cl2's p orbital along the axis of Vzz holds 1.89 electrons, and the two across it 1.84 each on average. These counts move charge from anions to cations, so they compare only between sites with like neighbours, and to about 0.03 electron. In our tests an imbalance of under 0.2 electron followed the gradient poorly."]}, "run_times": {"this_property": ["r²SCAN single point with electric field gradients (26 atoms, 80 k-points): 25 s on 16 vCPUs (Intel Xeon).", "r²SCAN single point (26 atoms, 80 k-points): 23 s on 16 vCPUs (Intel Xeon).", "Together these used 13 vCPU-minutes."]}}